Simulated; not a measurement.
{"guest": "N", "face": "CoSi(100)", "about": "N on the face and between the atoms under it. That bears on whether it gathers at the face of a growing film of CoSi, or is buried in it. The face was cut from the crystal with a = 4.42 Å, with Co and Si outermost. In r²SCAN+rVV10 a thinner clean slab has a lower magnetic state, which isn't used.", "coverage": "8 N atoms in the cell, or 10.3 on each nm². One goes under the face while the others stay on their sites.", "method": "Plane-wave PAW DFT in VASP 6.6.1, with its usual datasets at 450 eV. rev-vdW-DF2 made the structures, from the proposals of the learned potential PET-MAD. RPBE, BEEF-vdW and r²SCAN+rVV10 are single points on those, with all lengths scaled to each one's own lattice. The face is an ideal one, in a small cell with no other defect, and energies are electronic unless they say otherwise. The slab is Co40Si40, 9.7 Å thick with its lowest 24 atoms held, in a cell of 0.78 nm² by 23.3 Å. Its k-mesh is 3×3 for structures and 4×4 shifted for energies, which are extrapolated from a Gaussian smearing of 0.2 eV, and have a dipole correction. The slab's runs have no spin, and each state was tested for a magnet from one start in rev-vdW-DF2. Against rev-vdW-DF2's, lengths are +0.9% in RPBE, +0.3% in BEEF-vdW, -0.9% in r²SCAN+rVV10. A depth is measured from the surface that a ball of radius 4 Å traces as it rolls over the film's nuclei. An atom is on the face where that is negative, shallow down to 2.15 Å, and deep from there to 4.3 Å.", "search": "PET-MAD relaxed 64 layers on the lone atom's sites, and DFT 3 of them. The layer is the lowest whose atoms all stay apart and on the face. The atom that goes under is PET-MAD's most weakly bound, among those whose removal moves no other by over 0.9 Å, if there are any. PET-MAD relaxed 480 starts of that atom, on the face and under it, and found 120 minima that leave the other atoms on their sites. DFT relaxed the lowest few of each zone. A zone's state is the lowest that ended there. Any structure in which whole planes of the film had slid was set aside, even if lower, since these values are for the unfaulted film. PET-MAD then tried 96 bands between near minima, and 48 pushes of the atom. A top is the highest saddle that DFT converged on the lowest route that was found between two states, and was followed down on both sides. A route may begin at any site on the face whose depth is less than −0.8 Å, since moves along the face are taken to be easier. A lower state or route may exist, and a hop this near the face needn't have the bulk's barrier. Last, as a test, each buried state with a film atom over 0.6 Å off its clean site was shaken at random, by about 0.08 Å an atom, and relaxed again. One such shake can miss an unstable state.", "known_errors": ["Our check against measurements, mostly quoted ones, had only lone atoms in pure metals, with no halogen and only two on a lattice site. It added the interstitials' zero-point energies. For the deepest H's energy against the enthalpy of solution in the bulk, in 14 cases (H), rev-vdW-DF2 was off by a mean 0.11 eV (24% of their mean size), and by 21% in the changes between them, which met our mark. The first figure is 42% in RPBE, 52% in BEEF-vdW and 23% in r²SCAN+rVV10. For the face's state against the deepest, beside the enthalpy of segregation, in 15 cases (C, S, Si and H), rev-vdW-DF2 was off by a mean 0.29 eV (23% of their mean size), and by 56% in the changes between them, which missed our mark. The first figure is 25% in RPBE, 25% in BEEF-vdW and 30% in r²SCAN+rVV10. Those on a lattice site were off by 0.70 eV (50%) and 0.75 eV (79%), against measurements that we had marked beforehand as weak.", "For the barriers against measured ones, most of which are of diffusion in the bulk and were set beside the inner hop's, in 15 cases (C, H, N and O), rev-vdW-DF2 was off by a mean 0.24 eV (18% of their mean size), and by 34% in the changes between them, which missed our mark. The first figure is 17% in RPBE, 19% in BEEF-vdW and 19% in r²SCAN+rVV10.", "In random samples, the differences between a case's states and tops moved by a mean 0.01 eV (1% of their mean size) and at most 0.10 eV, in 174 cases, with two more k-points each way in rev-vdW-DF2. Lone atoms' formation energies then moved by a mean 0.01 eV (1% of their mean size) and at most 0.14 eV, in 171 cases. The Bader charges' grid wasn't tested.", "Our DFT code, a second code with its own datasets, differed on the energies between states and tops by a mean 0.02 eV (1% of their mean size) and at most 0.14 eV, in 122 cases, and in r²SCAN+rVV10 by a mean 0.02 eV (1% of their mean size) and at most 0.15 eV, in 122 cases. It didn't repeat the formation energies.", "On lattice sites, a larger slab moved those differences in rev-vdW-DF2 by a mean 0.11 eV (13% of their mean size) and at most 0.53 eV, in 18 cases, and the formation energies by a mean 0.09 eV (5% of their mean size) and at most 0.59 eV, in 20 cases.", "Between the atoms, a larger slab moved those differences in rev-vdW-DF2 by a mean 0.08 eV (4% of their mean size) and at most 0.37 eV, in 9 cases, and the formation energies by a mean 0.05 eV (4% of their mean size) and at most 0.20 eV, in 9 cases.", "With three times the starts, on the same potential, 1 of 119 states and 1 of 15 tops were new or over 0.05 eV lower."], "states": {"on the face": {"mean_formation_energy_eV": {"from": "NH3 less 3/2 H2, in the gas", "rev-vdW-DF2": 1.06, "RPBE": 1.5, "BEEF-vdW": 1.23, "r²SCAN+rVV10": 1.17, "range": "0.44 eV, 35% of their mean size", "signs": "agree"}, "in_rev-vdW-DF2": {"depth_Å": -0.9, "height_over_the_clean_face's_outermost_atoms_Å": 1.04, "nearest_neighbours_Å": {"Si": [1.74, 1.8], "Co": [2.04, 2.1]}, "nearest_other_guest_Å": 2.59, "bader_charge_e": -1.7, "largest_move_of_a_film_atom_Å": 1.19, "strain_energy_of_the_film_without_its_guests_on_the_structures_mesh_eV": 6.77, "wavenumbers_cm-1": "364 434 795", "it_and_its_neighbours_Å": "N 0.00 0.00 1.04; Si 1.41 -0.90 0.55; Si -1.77 -0.10 0.74; Co 0.96 1.47 -0.01; Co -0.31 -0.46 -0.98; N -2.01 1.61 0.76; N -3.42 3.65 0.59; N 0.00 4.42 1.04; N 2.64 -4.11 0.47; N -3.42 -0.77 0.59; N 2.64 0.31 0.47; N -2.01 -2.81 0.76"}}, "shallow": {"in_rev-vdW-DF2": {"depth_Å": 0.11, "height_over_the_clean_face's_outermost_atoms_Å": -0.09, "nearest_neighbours_Å": {"Si": [1.74, 1.78], "Co": [2.0, 2.07, 2.14]}, "nearest_other_guest_Å": 2.71, "bader_charge_e": -1.79, "largest_move_of_a_film_atom_Å": 1.13, "strain_energy_of_the_film_without_its_guests_on_the_structures_mesh_eV": 6.09, "wavenumbers_cm-1": "401 460 790", "it_and_its_neighbours_Å": "N 0.00 0.00 -0.09; Si -1.06 1.17 0.66; Si 0.73 -1.53 0.45; Co -1.61 -1.19 -0.15; Co -0.55 0.03 -2.08; Co 1.76 0.96 -0.84; N 4.36 -1.59 0.76; N 2.96 0.50 0.48; N -2.58 0.49 1.05; N -0.22 2.60 0.98; N 2.72 -3.93 0.67; N -0.60 -2.26 1.27; N 4.41 2.80 0.81"}}, "deep": {"in_rev-vdW-DF2": {"depth_Å": 2.38, "height_over_the_clean_face's_outermost_atoms_Å": -2.61, "nearest_neighbours_Å": {"Si": [1.79, 1.82], "Co": [1.88, 1.9]}, "nearest_other_guest_Å": 3.36, "bader_charge_e": -1.78, "largest_move_of_a_film_atom_Å": 1.58, "strain_energy_of_the_film_without_its_guests_on_the_structures_mesh_eV": 7.36, "wavenumbers_cm-1": "429 535 667", "it_and_its_neighbours_Å": "N 0.00 0.00 -2.61; Si -1.07 1.36 -2.15; Si -0.17 -0.10 -4.41; Co 0.05 -1.44 -1.40; Co 1.30 1.29 -3.11; N -3.95 1.07 0.67; N 3.42 3.79 0.74; N -2.51 -3.86 1.31; N 0.01 -3.59 1.45; N 2.55 -0.66 0.59; N 0.51 1.04 0.55; N 4.33 -2.31 0.37"}}}, "barriers": {"rates": "By transition-state theory for one atom, at kT/h over the highest in free energy of the top and the two states, with no tunnelling or count of equivalent paths. Only that atom vibrates, harmonically and as in rev-vdW-DF2, with modes under 50 cm⁻¹ raised to that. At a top it has the two modes across its own motion.", "°C": [200, 300, 400], "from the face to the shallow state": {"route": "PET-MAD's route has 2 saddles, of which DFT tried the highest 2. DFT tried the tops of 2 routes.", "inward": {"no_single_barrier_or_rate": "In rev-vdW-DF2 on the structures' mesh, the route passes a minimum 0.87 eV under this state, at a depth of -1.1 Å, from which it has to climb 1.12 eV. That minimum would hold the atom, and the top's height wouldn't give the time that this way takes."}, "outward": {"no_single_barrier_or_rate": "Past its top, the route falls to a minimum 0.87 eV under the state that it leads to, at a depth of -1.1 Å, in rev-vdW-DF2 on the structures' mesh. That minimum would hold the atom, and the top's height wouldn't give the time that this way takes.", "top_over_this_state_eV": {"rev-vdW-DF2": 0.53, "RPBE": 0.46, "BEEF-vdW": 0.44, "r²SCAN+rVV10": 0.35, "range": "0.18 eV, 40% of their mean size"}}, "top_in_rev-vdW-DF2": {"depth_Å": -0.46, "height_over_the_clean_face's_outermost_atoms_Å": 0.73, "nearest_neighbours_Å": {"Si": [1.68, 1.7], "Co": [1.89]}, "nearest_other_guest_Å": 2.53, "bader_charge_e": -1.87, "largest_move_of_a_film_atom_Å": 1.71, "strain_energy_of_the_film_without_its_guests_on_the_structures_mesh_eV": 7.86, "wavenumbers_cm-1": "485 1023"}, "minima_on_its_two_sides_in_rev-vdW-DF2": {"outer": {"is": "with one of the film's atoms moved by over 1.5 Å", "depth_Å": -1.13, "eV_against_the_top_on_the_structures_mesh": -1.12}, "inner": {"is": "shallow", "depth_Å": 0.2, "eV_against_the_top_on_the_structures_mesh": -0.39}}}, "from the shallow state to the deep state": "Unknown, which doesn't show that it's high. The search with the potential found no route."}, "doubts": ["Some of these results are doubtful; see the notes after them."], "notes_on_the_results": {"doubts": ["The clean slab may be a magnet, as its test with spin gave no usable energy.", "The state on the face isn't the lowest that was found. A structure with a further guest on another site lies 1.54 eV lower, in rev-vdW-DF2 on the structures' mesh, and such structures weren't sought for themselves.", "The shallow state isn't the lowest that was found. A structure with one of the film's atoms moved by over 1.5 Å lies 0.82 eV lower, in rev-vdW-DF2 on the structures' mesh, and such structures weren't sought for themselves.", "The deep state has a whole plane of the film shifted sideways by 0.3 Å, so its energy may depend on the slab's size.", "The deep state isn't the lowest that was found. A structure with one of the film's atoms moved by over 1.5 Å lies 1.04 eV lower, in rev-vdW-DF2 on the structures' mesh, and such structures weren't sought for themselves.", "The top before the shallow state has a whole plane of the film shifted sideways by 0.4 Å, so its energy may depend on the slab's size."]}, "run_times": ["rev-vdW-DF2 single points on a crystal at several volumes in VASP (8 atoms): 525 s on 16 vCPUs (AMD EPYC).", "RPBE single points on a crystal at several volumes in VASP (8 atoms): 93 s on 16 vCPUs (AMD EPYC).", "BEEF-vdW single points on a crystal at several volumes in VASP (8 atoms): 598 s on 16 vCPUs (AMD EPYC).", "r²SCAN+rVV10 single points on a crystal at several volumes in VASP (8 atoms): 354 s on 16 vCPUs (AMD EPYC).", "a search with the learned potential PET-MAD, 8 runs (80 to 88 atoms): 26 to 4,828 s each on 16 vCPUs (AMD EPYC, Intel Xeon).", "rev-vdW-DF2 relaxation of a slab in VASP, with the learned potential PET-MAD choosing the steps, 25 runs (80 to 88 atoms): 784 to 6,140 s each on 16 vCPUs (AMD EPYC, Intel Xeon).", "rev-vdW-DF2 single point on a slab in VASP, with Bader's charges by critic2, 9 runs (80 to 88 atoms): 737 to 1,272 s each on 16 vCPUs (AMD EPYC, Intel Xeon).", "RPBE, BEEF-vdW and r²SCAN+rVV10 single points on a slab in VASP, 5 runs (80 to 88 atoms): 2,099 to 4,404 s each on 16 vCPUs (AMD EPYC, Intel Xeon).", "rev-vdW-DF2 test for spin in VASP (80 atoms): 7,568 s on 16 vCPUs (AMD EPYC).", "rev-vdW-DF2 test for spin, force constants of a guest, and single point without it in VASP, 4 runs (88 atoms): 4,474 to 11,004 s each on 16 vCPUs (AMD EPYC, Intel Xeon).", "rev-vdW-DF2 search for a saddle in VASP, with the learned potential PET-MAD choosing the steps, 3 runs (88 atoms): 2,850 to 4,755 s each on 16 vCPUs (AMD EPYC, Intel Xeon).", "rev-vdW-DF2 relaxations from a saddle's two sides in VASP, with the learned potential PET-MAD choosing the steps (88 atoms): 4,701 s on 16 vCPUs (AMD EPYC).", "rev-vdW-DF2 relaxation of a molecule, and its single points in four functionals, in VASP, 2 runs (2 to 4 atoms): 132 to 197 s each on 16 vCPUs (AMD EPYC, Intel Xeon)."]}